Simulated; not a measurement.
{"material": "amorphous Al₀.₆Zr₀.₄O₁.₇ on GaN", "family": "amorphous insulators on GaN and silicon carbide", "design": {"channel": "GaN", "host": "Al", "guest": "Zr", "share": 0.4, "nitrogen": 0}, "what": "one periodic stack of amorphous Al₀.₆Zr₀.₄O₁.₇ and GaN(0001), with two interfaces", "formula": "Al26Ga120Zr17H18N120O82", "method": "Quenched from the melt with the learned potential PET-MAD, and partly relaxed in r²SCAN with the channel's inner planes held. The barriers use this stack's line-up, HSE06 edges for the channel, and dielectric-dependent PBE0 edges for the vibrating glass. The channel is two mirrored halves, whose backs are capped with hydrogen and face each other across a gap.", "check_against_measurements": {"summary": "Barriers for holes were compared with 18 photoemission values from three groups, mostly of simple oxides on GaN. A change of insulator within one group's values was 0.63 eV off, against 1.03 eV for predicting no change, but among the metal oxides alone it was hardly better than predicting no change. Barriers for electrons failed the same check (1.6 eV off, no better than no change), and oxynitrides, the interface's own dipole and the other properties are unchecked.", "properties": {"barrier for holes": {"bar": "missed, with an error in a change of 0.63 eV, where 0.5 was allowed and predicting no change gives 1.03", "least_change_taken_as_resolved": "0.65 eV"}}, "failed": {"barrier for electrons": "an error in a change of 1.63 eV, against a bar of 0.50 and 1.60 for predicting no change"}}, "known_limit": "Against 12 measured cases on GaN and SiC, ten of this method's conduction edges were within about 0.8 eV, as often high as low. MgO's was about 3 eV too low, and that of an oxide of Al and Ti 1.5 eV too high. So a change in the barrier for electrons between insulators was no better than predicting none.", "caveats": ["By our own rule, a cell is partly crystallised if its cations' strongest Bragg peak is over half a perfect crystal's. Glassy ones have 0.15 to 0.4 of it, and some lie between.", "The hybrid's gaps of these glasses can miss those of real films by about 2 eV either way. Silica's is 9.9 eV against a measured 8.9 (Afanas'ev and Stesmans, 2000), and MgO's barriers on GaN are 2.3 eV for holes and 0.1 for electrons, against a measured 1.2 and 2.8 (Supardan and colleagues, 2019)."], "against_photoemission": "This very pair wasn't compared. In the check's Al₂O₃ on GaN, the insulator's conduction edge over the channel's valence edge is 0.13 eV above the median of 3 series of measurements (whose values span 0.8 eV), and the barrier for holes is within 0.1 eV of the median of 2 series of measurements (whose values span 0.8 eV). In the check's Al₀.₆₄Ti₀.₃₆O₁.₆₈ on GaN, the insulator's conduction edge over the channel's valence edge is 1.55 eV above one group's measured value, and the barrier for holes is 0.66 eV above one group's measured value. This design may miss by another amount.", "quench_ps": 13.8, "partly_crystallised": false, "strongest_bragg_peak_of_the_cations": 0.317, "barriers_ev": {"electrons": 2.203, "holes": 1.281}, "r2scan_gap_at_one_k_point_ev": 2.426, "largest_force_left_ev_angstrom": 0.109, "structure_from_learned_potential": {"lattice_angstrom": [[9.567, 5.524, 0.0], [-9.567, 5.524, 0.0], [0.0, 0.0, 45.672]], "sites_fractional": [["Ga", 0.0024, 0.5008, 0.6161], ["Ga", 0.1683, 0.832, 0.6145], ["Ga", 0.999, 0.9936, 0.6121], ["Ga", 0.1719, 0.3326, 0.6135], ["Ga", 0.3363, 0.6647, 0.6152], ["Ga", 0.3336, 0.1668, 0.6123], ["Ga", 0.5053, 0.5011, 0.6146], ["Ga", 0.6696, 0.8305, 0.6137], ["Ga", 0.5068, 0.0001, 0.6128], ["Ga", 0.669, 0.333, 0.6125], ["Ga", 0.8357, 0.6656, 0.613], ["Ga", 0.8417, 0.1675, 0.6203], ["N", 0.1699, 0.6657, 0.6012], ["N", 0.3366, 0.9987, 0.6003], ["N", 0.1652, 0.1638, 0.599], ["N", 0.3372, 0.5004, 0.6003], ["N", 0.5016, 0.8301, 0.6003], ["N", 0.5008, 0.3331, 0.5999], ["N", 0.6699, 0.6656, 0.5993], ["N", 0.8343, 0.0011, 0.6012], ["N", 0.6758, 0.167, 0.6014], ["N", 0.8383, 0.5005, 0.5997], ["N", 0.0033, 0.8298, 0.5991], ["N", 0.0032, 0.3338, 0.6024], ["Ga", 0.1669, 0.6661, 0.5581], ["Ga", 0.3334, 0.9993, 0.5574], ["Ga", 0.1664, 0.1665, 0.5568], ["Ga", 0.334, 0.5004, 0.5576], ["Ga", 0.4998, 0.8322, 0.5575], ["Ga", 0.5002, 0.3339, 0.5573], ["Ga", 0.667, 0.6665, 0.5571], ["Ga", 0.8331, 0.0012, 0.5582], ["Ga", 0.6691, 0.1668, 0.5582], ["Ga", 0.8348, 0.5006, 0.5574], ["Ga", 0.0005, 0.8326, 0.5569], ["Ga", 0.9994, 0.3329, 0.5588], ["N", 0.0, 0.5, 0.5435], ["N", 0.1667, 0.8333, 0.5435], ["N", 0.0, 0.0, 0.5435], ["N", 0.1667, 0.3333, 0.5435], ["N", 0.3333, 0.6667, 0.5435], ["N", 0.3333, 0.1667, 0.5435], ["N", 0.5, 0.5, 0.5435], ["N", 0.6667, 0.8333, 0.5435], ["N", 0.5, 0.0, 0.5435], ["N", 0.6667, 0.3333, 0.5435], ["N", 0.8333, 0.6667, 0.5435], ["N", 0.8333, 0.1667, 0.5435], ["Ga", 0.0, 0.5, 0.5006], ["Ga", 0.1667, 0.8333, 0.5006], ["Ga", 0.0, 0.0, 0.5006], ["Ga", 0.1667, 0.3333, 0.5006], ["Ga", 0.3333, 0.6667, 0.5006], ["Ga", 0.3333, 0.1667, 0.5006], ["Ga", 0.5, 0.5, 0.5006], ["Ga", 0.6667, 0.8333, 0.5006], ["Ga", 0.5, 0.0, 0.5006], ["Ga", 0.6667, 0.3333, 0.5006], ["Ga", 0.8333, 0.6667, 0.5006], ["Ga", 0.8333, 0.1667, 0.5006], ["N", 0.1667, 0.6667, 0.4866], ["N", 0.3333, 1.0, 0.4866], ["N", 0.1667, 0.1667, 0.4866], ["N", 0.3333, 0.5, 0.4866], ["N", 0.5, 0.8333, 0.4866], ["N", 0.5, 0.3333, 0.4866], ["N", 0.6667, 0.6667, 0.4866], ["N", 0.8333, 1.0, 0.4866], ["N", 0.6667, 0.1667, 0.4866], ["N", 0.8333, 0.5, 0.4866], ["N", 0.0, 0.8333, 0.4866], ["N", 1.0, 0.3333, 0.4866], ["Ga", 0.1667, 0.6667, 0.4437], ["Ga", 0.3333, 1.0, 0.4437], ["Ga", 0.1667, 0.1667, 0.4437], ["Ga", 0.3333, 0.5, 0.4437], ["Ga", 0.5, 0.8333, 0.4437], ["Ga", 0.5, 0.3333, 0.4437], ["Ga", 0.6667, 0.6667, 0.4437], ["Ga", 0.8333, 1.0, 0.4437], ["Ga", 0.6667, 0.1667, 0.4437], ["Ga", 0.8333, 0.5, 0.4437], ["Ga", 0.0, 0.8333, 0.4437], ["Ga", 1.0, 0.3333, 0.4437], ["N", 0.0, 0.5, 0.4297], ["N", 0.1667, 0.8333, 0.4297], ["N", 0.0, 0.0, 0.4297], ["N", 0.1667, 0.3333, 0.4297], ["N", 0.3333, 0.6667, 0.4297], ["N", 0.3333, 0.1667, 0.4297], ["N", 0.5, 0.5, 0.4297], ["N", 0.6667, 0.8333, 0.4297], ["N", 0.5, 0.0, 0.4297], ["N", 0.6667, 0.3333, 0.4297], ["N", 0.8333, 0.6667, 0.4297], ["N", 0.8333, 0.1667, 0.4297], ["Ga", 0.0, 0.5, 0.3869], ["Ga", 0.1667, 0.8333, 0.3869], ["Ga", 0.0, 0.0, 0.3869], ["Ga", 0.1667, 0.3333, 0.3869], ["Ga", 0.3333, 0.6667, 0.3869], ["Ga", 0.3333, 0.1667, 0.3869], ["Ga", 0.5, 0.5, 0.3869], ["Ga", 0.6667, 0.8333, 0.3869], ["Ga", 0.5, 0.0, 0.3869], ["Ga", 0.6667, 0.3333, 0.3869], ["Ga", 0.8333, 0.6667, 0.3869], ["Ga", 0.8333, 0.1667, 0.3869], ["N", 0.1667, 0.6667, 0.3729], ["N", 0.3333, 1.0, 0.3729], ["N", 0.1667, 0.1667, 0.3729], ["N", 0.3333, 0.5, 0.3729], ["N", 0.5, 0.8333, 0.3729], ["N", 0.5, 0.3333, 0.3729], ["N", 0.6667, 0.6667, 0.3729], ["N", 0.8333, 1.0, 0.3729], ["N", 0.6667, 0.1667, 0.3729], ["N", 0.8333, 0.5, 0.3729], ["N", 0.0, 0.8333, 0.3729], ["N", 1.0, 0.3333, 0.3729], ["H", 0.3333, 1.0, 0.3505], ["H", 0.1667, 0.1667, 0.3505], ["H", 0.3333, 0.5, 0.3505], ["H", 0.5, 0.8333, 0.3505], ["H", 0.6667, 0.6667, 0.3505], ["H", 0.6667, 0.1667, 0.3505], ["H", 0.8333, 0.5, 0.3505], ["H", 0.0, 0.8333, 0.3505], ["H", 1.0, 0.3333, 0.3505], ["Ga", 0.9902, 0.4939, 0.9976], ["Ga", 0.1633, 0.8362, 0.001], ["Ga", 0.9941, 0.9963, 0.9988], ["Ga", 0.1648, 0.335, 0.002], ["Ga", 0.3329, 0.6641, 0.9968], ["Ga", 0.3342, 0.1706, 0.0021], ["Ga", 0.4956, 0.5008, 0.0009], ["Ga", 0.6668, 0.8346, 0.9985], ["Ga", 0.4962, 0.9961, 0.0005], ["Ga", 0.6631, 0.3404, 0.0006], ["Ga", 0.8303, 0.6633, 0.0003], ["Ga", 0.8311, 0.1623, 0.0008], ["N", 0.1633, 0.6643, 0.0105], ["N", 0.3324, 0.0009, 0.0148], ["N", 0.1622, 0.1641, 0.0131], ["N", 0.33, 0.5023, 0.015], ["N", 0.4974, 0.8301, 0.0133], ["N", 0.4968, 0.3357, 0.016], ["N", 0.6649, 0.6674, 0.013], ["N", 0.8306, 0.9969, 0.0148], ["N", 0.6633, 0.1682, 0.012], ["N", 0.8329, 0.5, 0.015], ["N", 0.9959, 0.8322, 0.0146], ["N", 0.9955, 0.3326, 0.0144], ["Ga", 0.1664, 0.6656, 0.0554], ["Ga", 0.3334, 0.0, 0.0572], ["Ga", 0.1655, 0.1657, 0.0566], ["Ga", 0.3333, 0.5011, 0.0571], ["Ga", 0.4996, 0.8321, 0.0562], ["Ga", 0.5, 0.334, 0.0577], ["Ga", 0.6668, 0.6672, 0.0563], ["Ga", 0.8331, 0.9991, 0.0569], ["Ga", 0.6664, 0.1671, 0.0562], ["Ga", 0.8341, 0.5003, 0.057], ["Ga", 0.9994, 0.8334, 0.0569], ["Ga", 0.9992, 0.3337, 0.0568], ["N", 0.0, 0.5, 0.0709], ["N", 0.1667, 0.8333, 0.0709], ["N", 0.0, 0.0, 0.0709], ["N", 0.1667, 0.3333, 0.0709], ["N", 0.3333, 0.6667, 0.0709], ["N", 0.3333, 0.1667, 0.0709], ["N", 0.5, 0.5, 0.0709], ["N", 0.6667, 0.8333, 0.0709], ["N", 0.5, 0.0, 0.0709], ["N", 0.6667, 0.3333, 0.0709], ["N", 0.8333, 0.6667, 0.0709], ["N", 0.8333, 0.1667, 0.0709], ["Ga", 0.0, 0.5, 0.1137], ["Ga", 0.1667, 0.8333, 0.1137], ["Ga", 0.0, 0.0, 0.1137], ["Ga", 0.1667, 0.3333, 0.1137], ["Ga", 0.3333, 0.6667, 0.1137], ["Ga", 0.3333, 0.1667, 0.1137], ["Ga", 0.5, 0.5, 0.1137], ["Ga", 0.6667, 0.8333, 0.1137], ["Ga", 0.5, 0.0, 0.1137], ["Ga", 0.6667, 0.3333, 0.1137], ["Ga", 0.8333, 0.6667, 0.1137], ["Ga", 0.8333, 0.1667, 0.1137], ["N", 0.1667, 0.6667, 0.1277], ["N", 0.3333, 1.0, 0.1277], ["N", 0.1667, 0.1667, 0.1277], ["N", 0.3333, 0.5, 0.1277], ["N", 0.5, 0.8333, 0.1277], ["N", 0.5, 0.3333, 0.1277], ["N", 0.6667, 0.6667, 0.1277], ["N", 0.8333, 1.0, 0.1277], ["N", 0.6667, 0.1667, 0.1277], ["N", 0.8333, 0.5, 0.1277], ["N", 0.0, 0.8333, 0.1277], ["N", 1.0, 0.3333, 0.1277], ["Ga", 0.1667, 0.6667, 0.1706], ["Ga", 0.3333, 1.0, 0.1706], ["Ga", 0.1667, 0.1667, 0.1706], ["Ga", 0.3333, 0.5, 0.1706], ["Ga", 0.5, 0.8333, 0.1706], ["Ga", 0.5, 0.3333, 0.1706], ["Ga", 0.6667, 0.6667, 0.1706], ["Ga", 0.8333, 1.0, 0.1706], ["Ga", 0.6667, 0.1667, 0.1706], ["Ga", 0.8333, 0.5, 0.1706], ["Ga", 0.0, 0.8333, 0.1706], ["Ga", 1.0, 0.3333, 0.1706], ["N", 0.0, 0.5, 0.1846], ["N", 0.1667, 0.8333, 0.1846], ["N", 0.0, 0.0, 0.1846], ["N", 0.1667, 0.3333, 0.1846], ["N", 0.3333, 0.6667, 0.1846], ["N", 0.3333, 0.1667, 0.1846], ["N", 0.5, 0.5, 0.1846], ["N", 0.6667, 0.8333, 0.1846], ["N", 0.5, 0.0, 0.1846], ["N", 0.6667, 0.3333, 0.1846], ["N", 0.8333, 0.6667, 0.1846], ["N", 0.8333, 0.1667, 0.1846], ["Ga", 0.0, 0.5, 0.2275], ["Ga", 0.1667, 0.8333, 0.2275], ["Ga", 0.0, 0.0, 0.2275], ["Ga", 0.1667, 0.3333, 0.2275], ["Ga", 0.3333, 0.6667, 0.2275], ["Ga", 0.3333, 0.1667, 0.2275], ["Ga", 0.5, 0.5, 0.2275], ["Ga", 0.6667, 0.8333, 0.2275], ["Ga", 0.5, 0.0, 0.2275], ["Ga", 0.6667, 0.3333, 0.2275], ["Ga", 0.8333, 0.6667, 0.2275], ["Ga", 0.8333, 0.1667, 0.2275], ["N", 0.1667, 0.6667, 0.2415], ["N", 0.3333, 1.0, 0.2415], ["N", 0.1667, 0.1667, 0.2415], ["N", 0.3333, 0.5, 0.2415], ["N", 0.5, 0.8333, 0.2415], ["N", 0.5, 0.3333, 0.2415], ["N", 0.6667, 0.6667, 0.2415], ["N", 0.8333, 1.0, 0.2415], ["N", 0.6667, 0.1667, 0.2415], ["N", 0.8333, 0.5, 0.2415], ["N", 0.0, 0.8333, 0.2415], ["N", 1.0, 0.3333, 0.2415], ["H", 0.3333, 1.0, 0.2638], ["H", 0.1667, 0.1667, 0.2638], ["H", 0.3333, 0.5, 0.2638], ["H", 0.5, 0.8333, 0.2638], ["H", 0.6667, 0.6667, 0.2638], ["H", 0.6667, 0.1667, 0.2638], ["H", 0.8333, 0.5, 0.2638], ["H", 0.0, 0.8333, 0.2638], ["H", 1.0, 0.3333, 0.2638], ["Al", 0.3128, 0.481, 0.9397], ["Al", 0.9875, 0.0201, 0.8852], ["O", 0.3328, 0.5948, 0.7636], ["O", 0.6129, 0.3753, 0.7469], ["O", 0.6854, 0.0159, 0.9132], ["O", 0.0133, 0.8435, 0.7513], ["O", 0.9848, 0.2918, 0.7434], ["O", 0.8091, 0.1306, 0.8537], ["O", 0.0289, 0.7327, 0.9168], ["O", 0.713, 0.7038, 0.7521], ["Al", 0.746, 0.1567, 0.887], ["Al", 0.4779, 0.3495, 0.9428], ["O", 0.8839, 0.0203, 0.7419], ["O", 0.6584, 0.756, 0.8561], ["O", 0.083, 0.4932, 0.7954], ["O", 0.5398, 0.1116, 0.8121], ["O", 0.4535, 0.9622, 0.9603], ["O", 0.3571, 0.6556, 0.9557], ["O", 0.5184, 0.5303, 0.6545], ["Zr", 0.4455, 0.6976, 0.8657], ["O", 0.6821, 0.3582, 0.6516], ["Al", 0.4017, 0.7317, 0.7893], ["O", 0.3683, 0.7899, 0.8957], ["O", 0.1999, 0.0699, 0.8146], ["O", 0.5403, 0.9012, 0.8466], ["O", 0.8467, 0.8225, 0.6983], ["Zr", 0.1321, 0.5052, 0.7502], ["O", 0.3602, 0.8474, 0.6966], ["O", 0.9192, 0.9887, 0.8483], ["Zr", 0.7361, 0.9466, 0.8306], ["Al", 0.4711, 0.1813, 0.8932], ["O", 0.9872, 0.682, 0.6981], ["O", 0.0005, 0.52, 0.6571], ["O", 0.8761, 0.1753, 0.6603], ["O", 0.8753, 0.3416, 0.9003], ["O", 0.5423, 0.7003, 0.9065], ["Al", 0.6871, 0.6811, 0.675], ["O", 0.6716, 0.8619, 0.9582], ["O", 0.3291, 0.6514, 0.6568], ["O", 0.3762, 0.2253, 0.8682], ["Zr", 0.9932, 0.3097, 0.9366], ["O", 0.585, 0.8777, 0.7902], ["O", 0.5046, 0.9899, 0.6533], ["O", 0.6614, 0.8141, 0.6541], ["O", 0.5304, 0.6637, 0.7009], ["Zr", 0.795, 0.4975, 0.9305], ["O", 0.8506, 0.8767, 0.9081], ["O", 0.6828, 0.0071, 0.7055], ["Al", 0.9514, 0.5448, 0.7946], ["O", 0.0484, 0.3743, 0.8496], ["O", 0.3389, 0.488, 0.8628], ["O", 0.4548, 0.1581, 0.7078], ["Al", 0.1483, 0.1397, 0.6677], ["O", 0.7342, 0.5887, 0.903], ["O", 0.3502, 0.8651, 0.7836], ["Zr", 0.5432, 0.8566, 0.6829], ["O", 0.1648, 0.3609, 0.962], ["Zr", 0.8148, 0.4708, 0.6801], ["Al", 0.0043, 0.195, 0.838], ["Al", 0.8304, 0.9935, 0.937], ["O", 0.6528, 0.4081, 0.964], ["O", 0.3086, 0.1468, 0.6525], ["Al", 0.259, 0.2354, 0.7964], ["O", 0.3719, 0.3747, 0.7152], ["O", 0.2088, 0.3192, 0.6531], ["O", 0.6863, 0.5408, 0.6992], ["Al", 0.3338, 0.0158, 0.9485], ["O", 0.8375, 0.6831, 0.6536], ["O", 0.1896, 0.5032, 0.7034], ["Zr", 0.2494, 0.1586, 0.7279], ["Zr", 0.5749, 0.5331, 0.7338], ["O", 0.7753, 0.3035, 0.7063], ["O", 0.5858, 0.1444, 0.8739], ["O", 0.0473, 0.725, 0.8022], ["O", 0.3727, 0.1816, 0.9617], ["O", 0.0166, 0.9827, 0.652], ["Al", 0.0504, 0.4591, 0.8818], ["Al", 0.9932, 0.8256, 0.9438], ["O", 0.3489, 0.3639, 0.9169], ["Zr", 0.1842, 0.8132, 0.8874], ["Al", 0.9912, 0.8335, 0.676], ["Al", 0.9772, 0.1569, 0.7669], ["O", 0.3402, 0.6451, 0.8231], ["O", 0.941, 0.5364, 0.7554], ["Al", 0.4862, 0.0243, 0.846], ["O", 0.9382, 0.4461, 0.9578], ["O", 0.455, 0.4784, 0.9617], ["Al", 0.2987, 0.3308, 0.8798], ["O", 0.9617, 0.9603, 0.9586], ["O", 0.1338, 0.1875, 0.8663], ["Zr", 0.1856, 0.9084, 0.7881], ["O", 0.157, 0.1971, 0.7636], ["O", 0.577, 0.3162, 0.9162], ["O", 0.905, 0.1156, 0.8025], ["O", 0.1696, 0.9972, 0.6968], ["Al", 0.2238, 0.071, 0.8538], ["O", 0.103, 0.627, 0.87], ["O", 0.8615, 0.6693, 0.9604], ["O", 0.306, 0.9582, 0.8505], ["Zr", 0.5071, 0.8403, 0.9312], ["Al", 0.0125, 0.6954, 0.7369], ["Zr", 0.3555, 0.016, 0.6769], ["Al", 0.5311, 0.002, 0.7822], ["Zr", 0.3429, 0.4819, 0.681], ["O", 0.4411, 0.333, 0.795], ["Al", 0.7068, 0.7249, 0.8929], ["O", 0.2959, 0.0647, 0.7587], ["O", 0.1752, 0.3107, 0.8146], ["O", 0.1588, 0.4556, 0.9111], ["Zr", 0.1751, 0.6677, 0.6859], ["Zr", 0.6008, 0.3022, 0.7898], ["O", 0.8558, 0.1433, 0.9616], ["Al", 0.8602, 0.8524, 0.7371], ["O", 0.1697, 0.6922, 0.732], ["O", 0.7785, 0.4373, 0.8061], ["O", 0.346, 0.0234, 0.9109], ["O", 0.9637, 0.1351, 0.912], ["Al", 0.1881, 0.4726, 0.8239], ["O", 0.6106, 0.1463, 0.759], ["O", 0.0878, 0.1749, 0.7009], ["O", 0.1629, 0.8293, 0.656], ["Al", 0.6169, 0.2358, 0.7267], ["O", 0.166, 0.8925, 0.9618], ["O", 0.1036, 0.9502, 0.8795], ["Zr", 0.8854, 0.1631, 0.7041]]}, "structure_after_r2scan": {"lattice_angstrom": [[9.567, 5.524, 0.0], [-9.567, 5.524, 0.0], [0.0, 0.0, 45.672]], "sites_fractional": [["Ga", 0.003, 0.5019, 0.6161], ["Ga", 0.1687, 0.8332, 0.6148], ["Ga", 0.9997, 0.9948, 0.6122], ["Ga", 0.1728, 0.3335, 0.6136], ["Ga", 0.3367, 0.6659, 0.6154], ["Ga", 0.3344, 0.1676, 0.6124], ["Ga", 0.5059, 0.5026, 0.6148], ["Ga", 0.6702, 0.8319, 0.6138], ["Ga", 0.5072, 0.0013, 0.6131], ["Ga", 0.6694, 0.3339, 0.6126], ["Ga", 0.8361, 0.6668, 0.6129], ["Ga", 0.8427, 0.169, 0.6202], ["N", 0.1706, 0.6671, 0.6014], ["N", 0.337, 0.9996, 0.6004], ["N", 0.1661, 0.1647, 0.5991], ["N", 0.3378, 0.5016, 0.6004], ["N", 0.5022, 0.8313, 0.6005], ["N", 0.5014, 0.3343, 0.6], ["N", 0.6706, 0.6671, 0.5993], ["N", 0.8352, 0.0023, 0.6013], ["N", 0.6763, 0.168, 0.6014], ["N", 0.8389, 0.5016, 0.5998], ["N", 0.004, 0.8311, 0.5992], ["N", 0.0043, 0.3352, 0.6024], ["Ga", 0.167, 0.6664, 0.5582], ["Ga", 0.3335, 0.9994, 0.5575], ["Ga", 0.1664, 0.1667, 0.5569], ["Ga", 0.3341, 0.5006, 0.5577], ["Ga", 0.4999, 0.8324, 0.5577], ["Ga", 0.5002, 0.3341, 0.5573], ["Ga", 0.667, 0.6667, 0.5572], ["Ga", 0.8332, 0.0013, 0.5582], ["Ga", 0.6692, 0.1669, 0.5582], ["Ga", 0.8348, 0.5008, 0.5574], ["Ga", 0.0006, 0.8328, 0.557], ["Ga", 0.9997, 0.3331, 0.5588], ["N", 0.0, 0.5, 0.5435], ["N", 0.1667, 0.8333, 0.5435], ["N", 0.0, 0.0, 0.5435], ["N", 0.1667, 0.3333, 0.5435], ["N", 0.3333, 0.6667, 0.5435], ["N", 0.3333, 0.1667, 0.5435], ["N", 0.5, 0.5, 0.5435], ["N", 0.6667, 0.8333, 0.5435], ["N", 0.5, 0.0, 0.5435], ["N", 0.6667, 0.3333, 0.5435], ["N", 0.8333, 0.6667, 0.5435], ["N", 0.8333, 0.1667, 0.5435], ["Ga", 0.0, 0.5, 0.5006], ["Ga", 0.1667, 0.8333, 0.5006], ["Ga", 0.0, 0.0, 0.5006], ["Ga", 0.1667, 0.3333, 0.5006], ["Ga", 0.3333, 0.6667, 0.5006], ["Ga", 0.3333, 0.1667, 0.5006], ["Ga", 0.5, 0.5, 0.5006], ["Ga", 0.6667, 0.8333, 0.5006], ["Ga", 0.5, 0.0, 0.5006], ["Ga", 0.6667, 0.3333, 0.5006], ["Ga", 0.8333, 0.6667, 0.5006], ["Ga", 0.8333, 0.1667, 0.5006], ["N", 0.1667, 0.6667, 0.4866], ["N", 0.3333, 1.0, 0.4866], ["N", 0.1667, 0.1667, 0.4866], ["N", 0.3333, 0.5, 0.4866], ["N", 0.5, 0.8333, 0.4866], ["N", 0.5, 0.3333, 0.4866], ["N", 0.6667, 0.6667, 0.4866], ["N", 0.8333, 1.0, 0.4866], ["N", 0.6667, 0.1667, 0.4866], ["N", 0.8333, 0.5, 0.4866], ["N", 0.0, 0.8333, 0.4866], ["N", 1.0, 0.3333, 0.4866], ["Ga", 0.1667, 0.6667, 0.4437], ["Ga", 0.3333, 1.0, 0.4437], ["Ga", 0.1667, 0.1667, 0.4437], ["Ga", 0.3333, 0.5, 0.4437], ["Ga", 0.5, 0.8333, 0.4437], ["Ga", 0.5, 0.3333, 0.4437], ["Ga", 0.6667, 0.6667, 0.4437], ["Ga", 0.8333, 1.0, 0.4437], ["Ga", 0.6667, 0.1667, 0.4437], ["Ga", 0.8333, 0.5, 0.4437], ["Ga", 0.0, 0.8333, 0.4437], ["Ga", 1.0, 0.3333, 0.4437], ["N", 0.0, 0.5, 0.4297], ["N", 0.1667, 0.8333, 0.4297], ["N", 0.0, 0.0, 0.4297], ["N", 0.1667, 0.3333, 0.4297], ["N", 0.3333, 0.6667, 0.4297], ["N", 0.3333, 0.1667, 0.4297], ["N", 0.5, 0.5, 0.4297], ["N", 0.6667, 0.8333, 0.4297], ["N", 0.5, 0.0, 0.4297], ["N", 0.6667, 0.3333, 0.4297], ["N", 0.8333, 0.6667, 0.4297], ["N", 0.8333, 0.1667, 0.4297], ["Ga", 0.0, 0.5, 0.3869], ["Ga", 0.1667, 0.8333, 0.3869], ["Ga", 0.0, 0.0, 0.3869], ["Ga", 0.1667, 0.3333, 0.3869], ["Ga", 0.3333, 0.6667, 0.3869], ["Ga", 0.3333, 0.1667, 0.3869], ["Ga", 0.5, 0.5, 0.3869], ["Ga", 0.6667, 0.8333, 0.3869], ["Ga", 0.5, 0.0, 0.3869], ["Ga", 0.6667, 0.3333, 0.3869], ["Ga", 0.8333, 0.6667, 0.3869], ["Ga", 0.8333, 0.1667, 0.3869], ["N", 0.1667, 0.6667, 0.3729], ["N", 0.3333, 1.0, 0.3729], ["N", 0.1667, 0.1667, 0.3729], ["N", 0.3333, 0.5, 0.3729], ["N", 0.5, 0.8333, 0.3729], ["N", 0.5, 0.3333, 0.3729], ["N", 0.6667, 0.6667, 0.3729], ["N", 0.8333, 1.0, 0.3729], ["N", 0.6667, 0.1667, 0.3729], ["N", 0.8333, 0.5, 0.3729], ["N", 0.0, 0.8333, 0.3729], ["N", 1.0, 0.3333, 0.3729], ["H", 0.3333, 1.0, 0.3505], ["H", 0.1667, 0.1667, 0.3505], ["H", 0.3333, 0.5, 0.3505], ["H", 0.5, 0.8333, 0.3505], ["H", 0.6667, 0.6667, 0.3505], ["H", 0.6667, 0.1667, 0.3505], ["H", 0.8333, 0.5, 0.3505], ["H", 0.0, 0.8333, 0.3505], ["H", 1.0, 0.3333, 0.3505], ["Ga", 0.9887, 0.4938, 0.9976], ["Ga", 0.1627, 0.8366, 0.0011], ["Ga", 0.9927, 0.9959, 0.9987], ["Ga", 0.1639, 0.3356, 0.0017], ["Ga", 0.3321, 0.6643, 0.9969], ["Ga", 0.3333, 0.1711, 0.0021], ["Ga", 0.4944, 0.5006, 0.0007], ["Ga", 0.6659, 0.8351, 0.9985], ["Ga", 0.4952, 0.9966, 0.0004], ["Ga", 0.6622, 0.3412, 0.0005], ["Ga", 0.8297, 0.6634, 0.0004], ["Ga", 0.8305, 0.1628, 0.0009], ["N", 0.1625, 0.6646, 0.0106], ["N", 0.3318, 0.0015, 0.0148], ["N", 0.1611, 0.1645, 0.0129], ["N", 0.3293, 0.5025, 0.015], ["N", 0.4967, 0.8307, 0.0132], ["N", 0.4959, 0.3362, 0.0159], ["N", 0.664, 0.6675, 0.0128], ["N", 0.8299, 0.997, 0.0148], ["N", 0.6627, 0.1688, 0.012], ["N", 0.8319, 0.5002, 0.015], ["N", 0.9954, 0.8326, 0.0147], ["N", 0.995, 0.333, 0.0143], ["Ga", 0.1662, 0.6655, 0.0554], ["Ga", 0.3334, 0.0002, 0.0572], ["Ga", 0.1652, 0.1658, 0.0565], ["Ga", 0.3332, 0.501, 0.057], ["Ga", 0.4995, 0.8322, 0.0562], ["Ga", 0.4998, 0.3341, 0.0576], ["Ga", 0.6666, 0.6672, 0.0562], ["Ga", 0.833, 0.999, 0.0569], ["Ga", 0.6662, 0.1672, 0.0561], ["Ga", 0.8339, 0.5003, 0.057], ["Ga", 0.9991, 0.8334, 0.0569], ["Ga", 0.9992, 0.3339, 0.0567], ["N", 0.0, 0.5, 0.0709], ["N", 0.1667, 0.8333, 0.0709], ["N", 0.0, 0.0, 0.0709], ["N", 0.1667, 0.3333, 0.0709], ["N", 0.3333, 0.6667, 0.0709], ["N", 0.3333, 0.1667, 0.0709], ["N", 0.5, 0.5, 0.0709], ["N", 0.6667, 0.8333, 0.0709], ["N", 0.5, 0.0, 0.0709], ["N", 0.6667, 0.3333, 0.0709], ["N", 0.8333, 0.6667, 0.0709], ["N", 0.8333, 0.1667, 0.0709], ["Ga", 0.0, 0.5, 0.1137], ["Ga", 0.1667, 0.8333, 0.1137], ["Ga", 0.0, 0.0, 0.1137], ["Ga", 0.1667, 0.3333, 0.1137], ["Ga", 0.3333, 0.6667, 0.1137], ["Ga", 0.3333, 0.1667, 0.1137], ["Ga", 0.5, 0.5, 0.1137], ["Ga", 0.6667, 0.8333, 0.1137], ["Ga", 0.5, 0.0, 0.1137], ["Ga", 0.6667, 0.3333, 0.1137], ["Ga", 0.8333, 0.6667, 0.1137], ["Ga", 0.8333, 0.1667, 0.1137], ["N", 0.1667, 0.6667, 0.1277], ["N", 0.3333, 1.0, 0.1277], ["N", 0.1667, 0.1667, 0.1277], ["N", 0.3333, 0.5, 0.1277], ["N", 0.5, 0.8333, 0.1277], ["N", 0.5, 0.3333, 0.1277], ["N", 0.6667, 0.6667, 0.1277], ["N", 0.8333, 1.0, 0.1277], ["N", 0.6667, 0.1667, 0.1277], ["N", 0.8333, 0.5, 0.1277], ["N", 0.0, 0.8333, 0.1277], ["N", 1.0, 0.3333, 0.1277], ["Ga", 0.1667, 0.6667, 0.1706], ["Ga", 0.3333, 1.0, 0.1706], ["Ga", 0.1667, 0.1667, 0.1706], ["Ga", 0.3333, 0.5, 0.1706], ["Ga", 0.5, 0.8333, 0.1706], ["Ga", 0.5, 0.3333, 0.1706], ["Ga", 0.6667, 0.6667, 0.1706], ["Ga", 0.8333, 1.0, 0.1706], ["Ga", 0.6667, 0.1667, 0.1706], ["Ga", 0.8333, 0.5, 0.1706], ["Ga", 0.0, 0.8333, 0.1706], ["Ga", 1.0, 0.3333, 0.1706], ["N", 0.0, 0.5, 0.1846], ["N", 0.1667, 0.8333, 0.1846], ["N", 0.0, 0.0, 0.1846], ["N", 0.1667, 0.3333, 0.1846], ["N", 0.3333, 0.6667, 0.1846], ["N", 0.3333, 0.1667, 0.1846], ["N", 0.5, 0.5, 0.1846], ["N", 0.6667, 0.8333, 0.1846], ["N", 0.5, 0.0, 0.1846], ["N", 0.6667, 0.3333, 0.1846], ["N", 0.8333, 0.6667, 0.1846], ["N", 0.8333, 0.1667, 0.1846], ["Ga", 0.0, 0.5, 0.2275], ["Ga", 0.1667, 0.8333, 0.2275], ["Ga", 0.0, 0.0, 0.2275], ["Ga", 0.1667, 0.3333, 0.2275], ["Ga", 0.3333, 0.6667, 0.2275], ["Ga", 0.3333, 0.1667, 0.2275], ["Ga", 0.5, 0.5, 0.2275], ["Ga", 0.6667, 0.8333, 0.2275], ["Ga", 0.5, 0.0, 0.2275], ["Ga", 0.6667, 0.3333, 0.2275], ["Ga", 0.8333, 0.6667, 0.2275], ["Ga", 0.8333, 0.1667, 0.2275], ["N", 0.1667, 0.6667, 0.2415], ["N", 0.3333, 1.0, 0.2415], ["N", 0.1667, 0.1667, 0.2415], ["N", 0.3333, 0.5, 0.2415], ["N", 0.5, 0.8333, 0.2415], ["N", 0.5, 0.3333, 0.2415], ["N", 0.6667, 0.6667, 0.2415], ["N", 0.8333, 1.0, 0.2415], ["N", 0.6667, 0.1667, 0.2415], ["N", 0.8333, 0.5, 0.2415], ["N", 0.0, 0.8333, 0.2415], ["N", 1.0, 0.3333, 0.2415], ["H", 0.3333, 1.0, 0.2638], ["H", 0.1667, 0.1667, 0.2638], ["H", 0.3333, 0.5, 0.2638], ["H", 0.5, 0.8333, 0.2638], ["H", 0.6667, 0.6667, 0.2638], ["H", 0.6667, 0.1667, 0.2638], ["H", 0.8333, 0.5, 0.2638], ["H", 0.0, 0.8333, 0.2638], ["H", 1.0, 0.3333, 0.2638], ["Al", 0.3108, 0.4831, 0.9393], ["Al", 0.9814, 0.0184, 0.8849], ["O", 0.3346, 0.5995, 0.7635], ["O", 0.6148, 0.3813, 0.7474], ["O", 0.682, 0.018, 0.9134], ["O", 0.0145, 0.8435, 0.751], ["O", 0.9839, 0.2935, 0.7434], ["O", 0.8102, 0.1311, 0.8542], ["O", 0.0287, 0.7336, 0.9169], ["O", 0.7163, 0.7087, 0.7519], ["Al", 0.7427, 0.1576, 0.8868], ["Al", 0.4749, 0.3502, 0.9425], ["O", 0.887, 0.0231, 0.7417], ["O", 0.6501, 0.7525, 0.8563], ["O", 0.0881, 0.4956, 0.7961], ["O", 0.5384, 0.1133, 0.8121], ["O", 0.4514, 0.9635, 0.9602], ["O", 0.3554, 0.657, 0.9558], ["O", 0.5196, 0.5335, 0.6545], ["Zr", 0.4419, 0.7005, 0.8654], ["O", 0.6811, 0.3574, 0.6517], ["Al", 0.4006, 0.7357, 0.7892], ["O", 0.3662, 0.7922, 0.896], ["O", 0.1954, 0.0685, 0.8147], ["O", 0.5402, 0.9049, 0.8474], ["O", 0.8495, 0.8248, 0.698], ["Zr", 0.133, 0.5069, 0.7507], ["O", 0.361, 0.8499, 0.697], ["O", 0.9108, 0.979, 0.8484], ["Zr", 0.7344, 0.9469, 0.8307], ["Al", 0.4675, 0.1838, 0.8927], ["O", 0.9876, 0.6828, 0.6983], ["O", 0.0013, 0.5226, 0.6571], ["O", 0.8778, 0.1786, 0.6602], ["O", 0.873, 0.3416, 0.9004], ["O", 0.5363, 0.6984, 0.9065], ["Al", 0.6882, 0.6838, 0.675], ["O", 0.6693, 0.8632, 0.9582], ["O", 0.3302, 0.6544, 0.6569], ["O", 0.3695, 0.2263, 0.8682], ["Zr", 0.9907, 0.3094, 0.9364], ["O", 0.5829, 0.882, 0.7905], ["O", 0.5039, 0.992, 0.6535], ["O", 0.663, 0.8174, 0.6542], ["O", 0.5322, 0.667, 0.7009], ["Zr", 0.7922, 0.4968, 0.9304], ["O", 0.8432, 0.8772, 0.9078], ["O", 0.6851, 0.0095, 0.7052], ["Al", 0.9548, 0.5455, 0.7956], ["O", 0.0447, 0.3753, 0.8495], ["O", 0.324, 0.4865, 0.8617], ["O", 0.457, 0.1637, 0.708], ["Al", 0.1503, 0.1406, 0.6679], ["O", 0.7323, 0.5912, 0.9036], ["O", 0.3484, 0.8683, 0.7833], ["Zr", 0.5435, 0.8581, 0.6831], ["O", 0.1633, 0.3624, 0.9618], ["Zr", 0.8146, 0.4736, 0.6797], ["Al", 0.0019, 0.1985, 0.8377], ["Al", 0.828, 0.9935, 0.9369], ["O", 0.6503, 0.4068, 0.9638], ["O", 0.31, 0.1477, 0.6526], ["Al", 0.2581, 0.2353, 0.7966], ["O", 0.3744, 0.3802, 0.7156], ["O", 0.2103, 0.3207, 0.6532], ["O", 0.6872, 0.5435, 0.699], ["Al", 0.332, 0.0173, 0.9483], ["O", 0.8381, 0.6842, 0.6535], ["O", 0.1908, 0.5051, 0.7034], ["Zr", 0.251, 0.1646, 0.7281], ["Zr", 0.5775, 0.5383, 0.7337], ["O", 0.7766, 0.3099, 0.7066], ["O", 0.5837, 0.1474, 0.8738], ["O", 0.0489, 0.7269, 0.8025], ["O", 0.37, 0.1827, 0.9616], ["O", 0.0179, 0.9845, 0.6521], ["Al", 0.0479, 0.4601, 0.8816], ["Al", 0.9928, 0.8247, 0.9441], ["O", 0.3462, 0.3671, 0.9162], ["Zr", 0.1821, 0.8145, 0.8872], ["Al", 0.9932, 0.8345, 0.6757], ["Al", 0.9766, 0.1594, 0.767], ["O", 0.3418, 0.6515, 0.8232], ["O", 0.9449, 0.5373, 0.7564], ["Al", 0.4847, 0.0266, 0.8459], ["O", 0.9353, 0.4453, 0.958], ["O", 0.4525, 0.4781, 0.9616], ["Al", 0.2905, 0.3309, 0.8793], ["O", 0.9584, 0.9576, 0.9585], ["O", 0.1255, 0.1855, 0.8661], ["Zr", 0.1824, 0.9096, 0.7874], ["O", 0.1571, 0.2018, 0.7637], ["O", 0.5734, 0.3183, 0.9157], ["O", 0.9042, 0.1169, 0.8026], ["O", 0.1718, 0.0014, 0.6971], ["Al", 0.2186, 0.0705, 0.8537], ["O", 0.1031, 0.6285, 0.8698], ["O", 0.8619, 0.6681, 0.9607], ["O", 0.3052, 0.9613, 0.8512], ["Zr", 0.5048, 0.8416, 0.9311], ["Al", 0.0116, 0.6935, 0.737], ["Zr", 0.357, 0.0189, 0.6778], ["Al", 0.5289, 0.0056, 0.7819], ["Zr", 0.3433, 0.4837, 0.6811], ["O", 0.4403, 0.3325, 0.796], ["Al", 0.7012, 0.7243, 0.8928], ["O", 0.2967, 0.0715, 0.7591], ["O", 0.1748, 0.3108, 0.815], ["O", 0.1554, 0.4568, 0.9112], ["Zr", 0.1755, 0.6688, 0.686], ["Zr", 0.6021, 0.3061, 0.7903], ["O", 0.8553, 0.1437, 0.9617], ["Al", 0.8632, 0.8556, 0.7366], ["O", 0.1699, 0.693, 0.7319], ["O", 0.781, 0.4381, 0.8068], ["O", 0.344, 0.0265, 0.9108], ["O", 0.9614, 0.1346, 0.9123], ["Al", 0.1943, 0.4745, 0.8256], ["O", 0.61, 0.1509, 0.7591], ["O", 0.0909, 0.1791, 0.701], ["O", 0.162, 0.8311, 0.6563], ["Al", 0.6187, 0.2426, 0.727], ["O", 0.1651, 0.8928, 0.962], ["O", 0.1, 0.9508, 0.8799], ["Zr", 0.8878, 0.1662, 0.7039]]}, "definitions": "The barrier for holes is the channel's valence edge less the insulator's, and that for electrons is the insulator's conduction edge less the channel's. By our own rule, the glass's valence edge passes over one filled level for every 20 anions, which in oxides usually puts it 0.2 to 0.7 eV under the highest, and with nitrogen can put it further. Its conduction edge passes over up to as many empty levels that are spread over fewer than ten atoms.", "run_times": ["r²SCAN and HSE06 on the channel's crystal (4 atoms): 11 s on 16 vCPUs (Intel Xeon).", "melt, quench and vibrations of the glass with PET-MAD, 6 runs (108 atoms): 985 to 3,198 s each on 4 vCPUs (AMD EPYC, Intel Xeon).", "r²SCAN relaxation of the glass in the DFT code, 6 runs (108 atoms): 69 to 282 s each on 16 vCPUs (AMD EPYC, Intel Xeon).", "levels of the glass in the DFT code, once with HSE06 and twice with dielectric-dependent PBE0, 6 runs (108 atoms): 236 to 320 s each on 16 vCPUs (AMD EPYC).", "melt and quench of the insulator on the channel with PET-MAD, 10 runs (293 atoms): 756 to 1,630 s each on 16 vCPUs (AMD EPYC, Intel Xeon).", "r²SCAN relaxation of the stack in the DFT code, 10 runs (383 atoms): 380 to 723 s each on 16 vCPUs (AMD EPYC, Intel Xeon)."]}